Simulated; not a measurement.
{"property": "migration barrier of a dopant or an impurity", "host": "WS2", "host_structure": "bulk 2H", "guest": "Br", "defect": "interstitial Br", "charge": -1, "unpaired_electrons": 0, "choice_of_charge": "A rough first look in r²SCAN tried the charges +1 and −1. This one was taken as the lowest of those over part of the gap. It needn't be the stable one at a given Fermi level.", "definition": "The highest point of the lowest path that was found on which the guest can travel without end in at least one direction, counted from the defect's lowest form (a form is a relaxed local minimum), at a fixed charge and spin. As for diffusion in equilibrium, the path needn't pass through that form, though a guest that starts there has to get out of it first. The guest may take a host atom's site while that atom stays beside it (within 3.3 Å for the lowest form, unless the path has a lower one, and about 4.7 Å on the way, or 0.3 Å more in the larger cell). It leaves out the energy to form the defect, and any trapping at others.", "method": "Plane-wave PAW DFT in our DFT code, on the host's measured lattice (Schutte et al., 1987, doi:10.1016/0022-4596(87)90057-0), with the supercell fixed and all atoms free, but for one far atom in each layer, whose two coordinates along the layer were fixed to keep the layers in register. Forms were relaxed from many starts and joined by climbing-image elastic bands, in r²SCAN at 420 eV, in 72 sites with one mean-value k-point. The search then went on from its low forms and hops in 192 sites with one mean-value k-point. In all it took 81 relaxations and 44 bands in r²SCAN. r²SCAN's barrier is from single points on the deciding structures, at 520 eV with 2×2×2 k-points. HSE06's adds to each of those the change from r²SCAN to HSE06 in the 72-site cell, where both relaxed the forms and the bands. HSE06 had no search of its own. The barrier has no spin polarisation. Single points at 420 eV, with the searches' k-points, then tested the lowest form and the highest saddle against r²SCAN's triplet and, if that lay under 2.5 eV above, against a start with opposite spins. Warnings about magnetism can come from those. A charged cell has a uniform background, and no correction, which would nearly cancel in a barrier. There is no zero-point, thermal, spin–orbit or added dispersion term.", "known_errors": "Against measured barriers of interstitials, r²SCAN missed 13 in covalent semiconductors, mostly silicon, by 0.11 eV on average (at worst 0.75 too low); 5 of H, Li and He in TiO₂, SnO₂ and In₂O₃ by 0.42 eV on average (at worst 1.15 too low); and 10 loosely measured ones, most in nitrides, by 0.43 eV on average (at worst 1.15 too low). HSE06 did about as well. None was of a halogen or in HfO₂, ZrO₂ or Al₂O₃, and a measured barrier can include trapping or be along a harder direction. The search can miss a lower form or path. A second one, with other random starts and twice the effort, moved 3 of 97 barriers by over 0.1 eV. VASP, on the same structures, came within 0.02 eV of 18 r²SCAN barriers of closed-shell defects in hosts with a gap, on average, and 0.11 at worst.", "doubts": ["Some of these results are doubtful; see the notes after them."], "migration_barrier_eV": {"r2SCAN": 1.24, "HSE06": 1.4}, "r2SCAN_barrier_is_for_travel": "within the (0 0 1) plane", "directions": {"about": "These are r²SCAN's as relaxed, and those by extent count from form A. Directions and planes are in the conventional cell, and stand for their equivalents, which together may span more dimensions than one path does. All but the lowest had a lighter search, and so are upper bounds.", "r2SCAN_barriers_by_extent_of_travel_eV": {"within the (0 0 1) plane": 1.22}}, "path": {"about": "Structures and energies here are r²SCAN's as relaxed, before the final single points, and energies count from form A. A letter stands for all of a form's copies by symmetry, and a hop may be taken either way. Up to five of the lowest forms are listed, with those on the path. Other atoms than those named may lie well off their sites.", "forms": {"A": {"r2SCAN_energy_eV": 0.0, "is": "Br between the sites. Nearest to the guest are 6 S at 2.64 to 2.65 Å."}, "B": {"r2SCAN_energy_eV": 2.94, "is": "Br 0.7 Å from a site of S, with a displaced S atom 2.8 Å from it. Nearest to the guest are 2 W at 2.59 to 2.65 Å, 6 S at 2.76 to 3.18 Å and 1 W at 3.22 Å."}, "C": {"r2SCAN_energy_eV": 3.25, "is": "Br between the sites, with a displaced S atom 2.2 Å from it. Nearest to the guest are 1 S at 2.20 Å, 1 S at 2.64 Å and 1 W at 2.69 Å."}, "D": {"r2SCAN_energy_eV": 3.33, "is": "Br between the sites. Nearest to the guest are 2 S at 2.33 to 2.34 Å, 1 W at 2.58 Å and 3 S at 2.75 to 2.90 Å."}, "E": {"r2SCAN_energy_eV": 7.72, "is": "Br 0.9 Å from a site of W, with a displaced W atom 2.2 Å from it. Nearest to the guest are 1 W at 2.24 Å, 2 W at 2.47 to 2.48 Å and 2 S at 2.54 to 2.56 Å."}}, "hops": [{"hop": 1, "between": ["A", "A"], "largest_moves": "Br by 3.2 Å", "r2SCAN_energies_along_it_eV": [0.0, 0.19, 0.79, 1.22, 1.02, 0.39, 0.05, 0.0], "is_the_highest": true}], "a_sequence_of_hops_that_repeats": [1], "at_the_highest_saddle": "Nearest to the guest are 2 S at 2.31 Å."}, "r2SCAN_as_relaxed_by_sites_in_the_supercell_eV": {"72": 1.41, "192": 1.22, "72, for the larger cell's form and saddle": 1.62}, "structures": {"about": "The cells are the host's measured ones. The atoms are those within 4.5 Å of the guest, in Å from it, as r²SCAN relaxed them. The saddle needn't lie beside the lowest form.", "space_group": "P6_3/mmc (194)", "conventional_cell_ang": [[3.153, 0.0, 0.0], [-1.577, 2.731, 0.0], [0.0, 0.0, 12.323]], "supercell_ang": [[12.612, 0.0, 0.0], [-6.306, 10.922, 0.0], [0.0, 0.0, 24.646]], "lowest_form": ["Br 0.00 0.00 0.00", "S 0.00 -1.88 -1.85", "S 0.00 1.88 1.85", "S -1.63 0.95 -1.85", "S 1.63 -0.94 1.85", "S -1.63 -0.94 1.85", "S 1.64 0.95 -1.85", "W -1.58 -0.91 -3.35", "W 1.58 0.92 3.35", "W -1.58 0.92 3.35", "W 1.59 -0.91 -3.35", "W 0.00 -1.83 3.35", "W 0.00 1.83 -3.35", "S -3.11 -1.80 -1.71", "S 0.00 -3.60 1.71", "S -3.12 1.80 1.71", "S 3.12 -1.79 -1.71", "S 3.12 1.80 1.71", "S 0.00 3.60 -1.71"], "highest_saddle": ["Br 0.00 0.00 0.00", "S 0.00 1.00 2.09", "S 0.00 -1.00 -2.09", "S -1.55 1.80 -1.84", "S 1.55 -1.80 1.84", "S -1.54 -1.80 1.84", "S 1.55 1.80 -1.84", "W 0.00 -0.90 3.47", "W 0.00 0.90 -3.47", "S -3.10 0.94 1.79", "S 3.10 -0.94 -1.79", "S -3.11 -0.94 -1.79", "S 3.11 0.94 1.79", "W -1.60 -1.87 -3.46", "W 1.60 1.87 3.46", "W -1.60 1.87 3.46", "W 1.60 -1.87 -3.46", "S -1.57 3.63 1.78", "S 1.57 -3.63 -1.78", "S -1.58 -3.63 -1.78", "S 1.58 3.63 1.78"]}, "notes_on_the_results": {"doubts": ["r²SCAN's barrier changed by -0.40 eV from the smaller supercell to the larger, so it may not be converged in the cell's size. The larger has twice as many layers but is only 15% wider, so the guest is hardly more dilute along them."]}, "warnings_in_any_run_including_those_set_aside": {"cutoff_below_recommended": "The cutoff of 420 eV is below the recommended 500 eV.", "barrier_in_doubt": "The path is highest at an end point, so it has no barrier, to the accuracy of force_tolerance.", "neb_end_point": "The last end point has a residual force of 0.0785 eV/Å, so the barrier from this end point is underestimated.", "changed_orbitals": "An atom's p, d or f electrons moved to other orbitals or atoms between two SCF runs.", "neb_electronic_states": "The barrier may be based on energies from two different electronic states.", "lost_moment": "An atom or the cell lost its initial magnetic moment.", "gap_may_close": "The band gap may be spurious or overestimated because this calculation uses exact exchange with too few k-points."}, "run_times": ["a first look at one charge, with several r²SCAN relaxations side by side, in our DFT code (73 atoms): 277 s on 16 vCPUs (AMD EPYC).", "a stretch of the search, which is many r²SCAN relaxations and elastic bands, in our DFT code, 3 runs (73 to 193 atoms): 1,512 to 6,680 s each on 16 vCPUs (AMD EPYC).", "r²SCAN single point, in our DFT code, 2 runs (73 atoms): 22 to 23 s each on 16 vCPUs (AMD EPYC).", "r²SCAN single point, at the higher cutoff and on the finer mesh, in our DFT code, 2 runs (193 atoms): 248 to 251 s each on 16 vCPUs (AMD EPYC).", "relaxations in r²SCAN and then in HSE06, in our DFT code (73 atoms): 78 s on 16 vCPUs (AMD EPYC).", "elastic bands in r²SCAN and then in HSE06, with their ends' relaxations, in our DFT code (73 atoms): 344 s on 16 vCPUs (AMD EPYC).", "HSE06 single point, in our DFT code (73 atoms): 61 s on 16 vCPUs (AMD EPYC).", "r²SCAN single points that test a closed shell against spin-polarised states, in our DFT code (193 atoms): 531 s on 16 vCPUs (AMD EPYC).", "r²SCAN and HSE06 single points that test a closed shell against spin-polarised states, in our DFT code, 2 runs (73 atoms): 388 to 437 s each on 16 vCPUs (AMD EPYC)."]}